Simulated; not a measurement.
{"formula": "Cs4Mg3H10", "space_group": "Cmce", "property": "electric field gradients and quadrupole couplings", "method": {"name": "r²SCAN", "program": "dft", "known_error": "In our tests on 74 crystals, 83 quadrupole couplings of various elements lay typically 10% from the measured ones, and within 25% four times in five, though small ones can be far off."}, "notes": ["The gradients are for atoms at rest. Vzz is the tensor's principal value of largest size. A coupling is the size of eQVzz/h, for the isotope's tabulated quadrupole moment Q (Stone, IAEA, INDC(NDS)-0833, 2021). A site's number counts its element's sites in the structure's order.", "Our tests had no ²H.", "The remaining notes are on the crystal's structure and ground state.", "The measured crystal that matches it was made under high pressure, and may be only metastable at normal pressure.", "The gap in r²SCAN is typically 20 to 30% too narrow, by our tests."], "structure": {"cell": {"a": 6.236, "b": 14.729, "c": 13.708}, "sites": [["Cs", "8f", 0, 0.0464, 0.3609], ["Cs", "8f", 0, 0.2459, 0.1056], ["Mg", "4a", 0, 0, 0], ["Mg", "8f", 0, 0.1168, 0.8441], ["H", "8e", 0.25, 0.3918, 0.25], ["H", "8f", 0, 0.0235, 0.1416], ["H", "8f", 0, 0.2553, 0.3535], ["H", "16g", 0.2056, 0.0945, 0.9603]], "relaxed_in": "r²SCAN", "starting_structure": "a measured one, of the deuterated compound, from the Crystallography Open Database"}, "values": {"sites": {"Cs1": {"Vzz_1e21_V_per_m2": 4.0, "asymmetry": 0.79, "isotope": "133Cs", "quadrupole_coupling_size_MHz": 0.332, "highest_NQR_line_MHz": 0.066}, "Cs2": {"Vzz_1e21_V_per_m2": 5.03, "asymmetry": 0.22, "isotope": "133Cs", "quadrupole_coupling_size_MHz": 0.417, "highest_NQR_line_MHz": 0.089}, "Mg1": {"Vzz_1e21_V_per_m2": -0.97, "asymmetry": 0.08, "Vzz_axis": "at 47° to the line to its nearest atom, an H", "isotope": "25Mg", "quadrupole_coupling_size_MHz": 4.66, "highest_NQR_line_MHz": 1.4}, "Mg2": {"Vzz_1e21_V_per_m2": -1.12, "asymmetry": 0.12, "Vzz_axis": "along b (towards a neighbouring H)", "isotope": "25Mg", "quadrupole_coupling_size_MHz": 5.39, "highest_NQR_line_MHz": 1.61}, "H1": {"Vzz_1e21_V_per_m2": 0.5, "asymmetry": 0.02, "isotope": "2H", "quadrupole_coupling_size_MHz": 0.035, "highest_NQR_line_MHz": 0.026}, "H2": {"Vzz_1e21_V_per_m2": -0.24, "asymmetry": 0.66, "isotope": "2H", "quadrupole_coupling_size_MHz": 0.017, "highest_NQR_line_MHz": 0.015}, "H3": {"Vzz_1e21_V_per_m2": 0.4, "asymmetry": 0.1, "isotope": "2H", "quadrupole_coupling_size_MHz": 0.028, "highest_NQR_line_MHz": 0.021}, "H4": {"Vzz_1e21_V_per_m2": -0.25, "asymmetry": 0.49, "isotope": "2H", "quadrupole_coupling_size_MHz": 0.017, "highest_NQR_line_MHz": 0.015}}}, "ground_state": {"method": "r²SCAN", "program": "dft", "energy_above_hull_meV_per_atom": 0, "magnetic_order": "none"}, "run_times": {"this_property": ["r²SCAN single point with electric field gradients (34 atoms, 80 k-points): 11 s on 16 vCPUs (AMD EPYC)."]}}